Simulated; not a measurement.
{"formula": "Rb2SiP4O13", "space_group": "P-1", "property": "infrared spectrum", "method": {"name": "r²SCAN, from the harmonic vibrations at Γ and the Born charges", "program": "dft", "known_error": "In our tests of r²SCAN on 200 measured infrared and Raman lines of 41 crystals, half of the frequencies were within 1.6% and nine in ten within 7%, soft ones worst, but no intensity was compared with a measurement."}, "notes": ["By symmetry, the optical modes are 60Ag, seen in Raman spectra alone; and 57Au, seen in infrared spectra alone.", "Only a few kinds of bond are examined in naming a mode's motion, so it may also stretch others.", "The lines are at their harmonic, transverse frequencies. Stability away from Γ wasn't calculated. Intensities are areas, averaged over directions and for a mole of the formula as it's written. A relative one has the largest as 100, and is null where symmetry forbids the line. Only the main shares of the kinetic energy are given.", "The remaining notes are on the crystal's structure and ground state.", "The gap in r²SCAN is typically 20 to 30% too narrow, by our tests."], "caution": "Some of these results are doubtful; see the notes after them.", "values": {"infrared_active_lines": 57, "strongest_line_cm-1": 916, "its_intensity_km_per_mol": 1741, "total_intensity_km_per_mol": 13393, "highest_polar_longitudinal_frequency_cm-1": 1339, "lines": [{"frequency_cm-1": 35, "symmetry": "Ag", "relative_intensity": null, "raman_active": true, "kinetic_energy": "O 55%, P 33%", "motion": "shifts P₄O₁₃ groups"}, {"frequency_cm-1": 41, "symmetry": "Au", "relative_intensity": 0, "raman_active": false, "kinetic_energy": "Rb 94%"}, {"frequency_cm-1": 47, "symmetry": "Ag", "relative_intensity": null, "raman_active": true, "kinetic_energy": "O 47%, P 28%, Rb 18%", "motion": "shifts P₄O₁₃ groups"}, {"frequency_cm-1": 54, "symmetry": "Au", "relative_intensity": 2, "raman_active": false, "kinetic_energy": "Rb 65%, O 23%"}, {"frequency_cm-1": 64, "symmetry": "Ag", "relative_intensity": null, "raman_active": true, "kinetic_energy": "Rb 90%"}, {"frequency_cm-1": 64, "symmetry": "Ag", "relative_intensity": null, "raman_active": true, "kinetic_energy": "Rb 59%, O 24%"}, {"frequency_cm-1": 65, "symmetry": "Au", "relative_intensity": 0, "raman_active": false, "kinetic_energy": "Rb 84%"}, {"frequency_cm-1": 71, "symmetry": "Ag", "relative_intensity": null, "raman_active": true, "kinetic_energy": "Rb 80%"}, {"frequency_cm-1": 73, "symmetry": "Ag", "relative_intensity": null, "raman_active": true, "kinetic_energy": "Rb 53%, O 27%, P 16%"}, {"frequency_cm-1": 79, "symmetry": "Ag", "relative_intensity": null, "raman_active": true, "kinetic_energy": "Rb 93%"}, {"frequency_cm-1": 80, "symmetry": "Ag", "relative_intensity": null, "raman_active": true, "kinetic_energy": "Rb 77%"}, {"frequency_cm-1": 86, "symmetry": "Au", "relative_intensity": 0, "raman_active": false, "kinetic_energy": "Rb 42%, O 42%, P 15%"}, {"frequency_cm-1": 93, "symmetry": "Ag", "relative_intensity": null, "raman_active": true, "kinetic_energy": "Rb 77%, O 17%"}, {"frequency_cm-1": 95, "symmetry": "Au", "relative_intensity": 0, "raman_active": false, "kinetic_energy": "Rb 44%, O 39%"}, {"frequency_cm-1": 98, "symmetry": "Ag", "relative_intensity": null, "raman_active": true, "kinetic_energy": "O 53%, Rb 33%"}, {"frequency_cm-1": 99, "symmetry": "Au", "relative_intensity": 1, "raman_active": false, "kinetic_energy": "O 48%, Rb 40%"}, {"frequency_cm-1": 101, "symmetry": "Au", "relative_intensity": 4, "raman_active": false, "kinetic_energy": "Rb 79%"}, {"frequency_cm-1": 107, "symmetry": "Ag", "relative_intensity": null, "raman_active": true, "kinetic_energy": "O 77%, P 17%", "motion": "bends P₄O₁₃ groups"}, {"frequency_cm-1": 109, "symmetry": "Au", "relative_intensity": 2, "raman_active": false, "kinetic_energy": "O 47%, Rb 45%"}, {"frequency_cm-1": 138, "symmetry": "Ag", "relative_intensity": null, "raman_active": true, "kinetic_energy": "O 79%, P 17%", "motion": "bends P₄O₁₃ groups"}, {"frequency_cm-1": 141, "symmetry": "Au", "relative_intensity": 1, "raman_active": false, "kinetic_energy": "O 78%, P 17%", "motion": "bends P₄O₁₃ groups"}, {"frequency_cm-1": 155, "symmetry": "Au", "relative_intensity": 0, "raman_active": false, "kinetic_energy": "O 84%", "motion": "turns P₄O₁₃ groups"}, {"frequency_cm-1": 157, "symmetry": "Ag", "relative_intensity": null, "raman_active": true, "kinetic_energy": "O 85%", "motion": "turns P₄O₁₃ groups"}, {"frequency_cm-1": 200, "symmetry": "Ag", "relative_intensity": null, "raman_active": true, "kinetic_energy": "O 87%", "motion": "bends P₄O₁₃ groups"}, {"frequency_cm-1": 202, "symmetry": "Au", "relative_intensity": 0, "raman_active": false, "kinetic_energy": "O 87%", "motion": "bends P₄O₁₃ groups"}, {"frequency_cm-1": 206, "symmetry": "Au", "relative_intensity": 0, "raman_active": false, "kinetic_energy": "O 81%, P 15%", "motion": "bends P₄O₁₃ groups"}, {"frequency_cm-1": 206, "symmetry": "Ag", "relative_intensity": null, "raman_active": true, "kinetic_energy": "O 79%, P 16%", "motion": "bends P₄O₁₃ groups"}, {"frequency_cm-1": 220, "symmetry": "Au", "relative_intensity": 2, "raman_active": false, "kinetic_energy": "O 82%", "motion": "bends P₄O₁₃ groups"}, {"frequency_cm-1": 220, "symmetry": "Ag", "relative_intensity": null, "raman_active": true, "kinetic_energy": "O 83%", "motion": "bends P₄O₁₃ groups"}, {"frequency_cm-1": 231, "symmetry": "Ag", "relative_intensity": null, "raman_active": true, "kinetic_energy": "O 75%, P 23%", "motion": "bends P₄O₁₃ groups"}, {"frequency_cm-1": 232, "symmetry": "Au", "relative_intensity": 0, "raman_active": false, "kinetic_energy": "O 76%, P 23%", "motion": "bends P₄O₁₃ groups"}, {"frequency_cm-1": 243, "symmetry": "Au", "relative_intensity": 0, "raman_active": false, "kinetic_energy": "O 86%", "motion": "bends P₄O₁₃ groups"}, {"frequency_cm-1": 246, "symmetry": "Ag", "relative_intensity": null, "raman_active": true, "kinetic_energy": "O 86%", "motion": "bends P₄O₁₃ groups"}, {"frequency_cm-1": 256, "symmetry": "Au", "relative_intensity": 0, "raman_active": false, "kinetic_energy": "O 84%, P 15%", "motion": "bends P₄O₁₃ groups"}, {"frequency_cm-1": 259, "symmetry": "Ag", "relative_intensity": null, "raman_active": true, "kinetic_energy": "O 85%", "motion": "bends P₄O₁₃ groups"}, {"frequency_cm-1": 277, "symmetry": "Ag", "relative_intensity": null, "raman_active": true, "kinetic_energy": "O 94%", "motion": "bends P₄O₁₃ groups"}, {"frequency_cm-1": 277, "symmetry": "Au", "relative_intensity": 0, "raman_active": false, "kinetic_energy": "O 94%", "motion": "bends P₄O₁₃ groups"}, {"frequency_cm-1": 290, "symmetry": "Au", "relative_intensity": 0, "raman_active": false, "kinetic_energy": "O 85%", "motion": "bends P₄O₁₃ groups"}, {"frequency_cm-1": 292, "symmetry": "Ag", "relative_intensity": null, "raman_active": true, "kinetic_energy": "O 85%", "motion": "bends P₄O₁₃ groups"}, {"frequency_cm-1": 298, "symmetry": "Ag", "relative_intensity": null, "raman_active": true, "kinetic_energy": "O 85%", "motion": "bends P₄O₁₃ groups"}, {"frequency_cm-1": 298, "symmetry": "Au", "relative_intensity": 0, "raman_active": false, "kinetic_energy": "O 85%", "motion": "bends P₄O₁₃ groups"}, {"frequency_cm-1": 321, "symmetry": "Au", "relative_intensity": 1, "raman_active": false, "kinetic_energy": "O 83%, P 16%", "motion": "bends P₄O₁₃ groups"}, {"frequency_cm-1": 321, "symmetry": "Ag", "relative_intensity": null, "raman_active": true, "kinetic_energy": "O 83%, P 16%", "motion": "bends P₄O₁₃ groups"}, {"frequency_cm-1": 334, "symmetry": "Ag", "relative_intensity": null, "raman_active": true, "kinetic_energy": "O 85%", "motion": "bends P₄O₁₃ groups"}, {"frequency_cm-1": 335, "symmetry": "Au", "relative_intensity": 0, "raman_active": false, "kinetic_energy": "O 85%", "motion": "bends P₄O₁₃ groups"}, {"frequency_cm-1": 337, "symmetry": "Au", "relative_intensity": 0, "raman_active": false, "kinetic_energy": "O 84%", "motion": "bends P₄O₁₃ groups"}, {"frequency_cm-1": 337, "symmetry": "Ag", "relative_intensity": null, "raman_active": true, "kinetic_energy": "O 85%", "motion": "bends P₄O₁₃ groups"}, {"frequency_cm-1": 370, "symmetry": "Ag", "relative_intensity": null, "raman_active": true, "kinetic_energy": "O 76%, P 19%", "motion": "bends P₄O₁₃ groups"}, {"frequency_cm-1": 371, "symmetry": "Au", "relative_intensity": 0, "raman_active": false, "kinetic_energy": "O 76%, P 20%", "motion": "bends P₄O₁₃ groups"}, {"frequency_cm-1": 388, "symmetry": "Au", "relative_intensity": 7, "raman_active": false, "kinetic_energy": "O 81%", "motion": "bends P₄O₁₃ groups"}, {"frequency_cm-1": 388, "symmetry": "Ag", "relative_intensity": null, "raman_active": true, "kinetic_energy": "O 81%", "motion": "bends P₄O₁₃ groups"}, {"frequency_cm-1": 407, "symmetry": "Au", "relative_intensity": 7, "raman_active": false, "kinetic_energy": "O 85%", "motion": "bends P₄O₁₃ groups"}, {"frequency_cm-1": 407, "symmetry": "Ag", "relative_intensity": null, "raman_active": true, "kinetic_energy": "O 86%", "motion": "bends P₄O₁₃ groups"}, {"frequency_cm-1": 412, "symmetry": "Au", "relative_intensity": 16, "raman_active": false, "kinetic_energy": "O 44%, Si 31%, P 25%", "motion": "bends P₄O₁₃ groups"}, {"frequency_cm-1": 412, "symmetry": "Ag", "relative_intensity": null, "raman_active": true, "kinetic_energy": "O 43%, Si 33%, P 25%", "motion": "bends P₄O₁₃ groups"}, {"frequency_cm-1": 424, "symmetry": "Ag", "relative_intensity": null, "raman_active": true, "kinetic_energy": "O 82%", "motion": "bends P₄O₁₃ groups"}, {"frequency_cm-1": 425, "symmetry": "Au", "relative_intensity": 1, "raman_active": false, "kinetic_energy": "O 83%", "motion": "bends P₄O₁₃ groups"}, {"frequency_cm-1": 437, "symmetry": "Au", "relative_intensity": 29, "raman_active": false, "kinetic_energy": "O 63%, P 22%", "motion": "bends P₄O₁₃ groups"}, {"frequency_cm-1": 437, "symmetry": "Ag", "relative_intensity": null, "raman_active": true, "kinetic_energy": "O 64%, P 23%", "motion": "bends P₄O₁₃ groups"}, {"frequency_cm-1": 442, "symmetry": "Ag", "relative_intensity": null, "raman_active": true, "kinetic_energy": "O 61%, P 21%, Si 18%", "motion": "bends P₄O₁₃ groups"}, {"frequency_cm-1": 442, "symmetry": "Au", "relative_intensity": 11, "raman_active": false, "kinetic_energy": "O 62%, P 22%, Si 16%", "motion": "bends P₄O₁₃ groups"}, {"frequency_cm-1": 457, "symmetry": "Au", "relative_intensity": 0, "raman_active": false, "kinetic_energy": "O 74%, P 22%", "motion": "bends P₄O₁₃ groups"}, {"frequency_cm-1": 457, "symmetry": "Ag", "relative_intensity": null, "raman_active": true, "kinetic_energy": "O 75%, P 22%", "motion": "bends P₄O₁₃ groups"}, {"frequency_cm-1": 477, "symmetry": "Au", "relative_intensity": 86, "raman_active": false, "kinetic_energy": "O 60%, Si 21%, P 19%", "motion": "bends P₄O₁₃ groups"}, {"frequency_cm-1": 478, "symmetry": "Ag", "relative_intensity": null, "raman_active": true, "kinetic_energy": "O 61%, Si 20%, P 19%", "motion": "bends P₄O₁₃ groups"}, {"frequency_cm-1": 513, "symmetry": "Au", "relative_intensity": 17, "raman_active": false, "kinetic_energy": "O 70%, P 20%", "motion": "bends P₄O₁₃ groups"}, {"frequency_cm-1": 513, "symmetry": "Ag", "relative_intensity": null, "raman_active": true, "kinetic_energy": "O 70%, P 20%", "motion": "bends P₄O₁₃ groups"}, {"frequency_cm-1": 527, "symmetry": "Au", "relative_intensity": 6, "raman_active": false, "kinetic_energy": "O 68%, P 21%", "motion": "bends P₄O₁₃ groups"}, {"frequency_cm-1": 528, "symmetry": "Ag", "relative_intensity": null, "raman_active": true, "kinetic_energy": "O 68%, P 20%", "motion": "bends P₄O₁₃ groups"}, {"frequency_cm-1": 543, "symmetry": "Ag", "relative_intensity": null, "raman_active": true, "kinetic_energy": "O 74%, P 25%", "motion": "bends P₄O₁₃ groups"}, {"frequency_cm-1": 543, "symmetry": "Au", "relative_intensity": 0, "raman_active": false, "kinetic_energy": "O 74%, P 25%", "motion": "bends P₄O₁₃ groups"}, {"frequency_cm-1": 563, "symmetry": "Ag", "relative_intensity": null, "raman_active": true, "kinetic_energy": "O 66%, P 30%", "motion": "bends P₄O₁₃ groups"}, {"frequency_cm-1": 563, "symmetry": "Au", "relative_intensity": 2, "raman_active": false, "kinetic_energy": "O 67%, P 30%", "motion": "bends P₄O₁₃ groups"}, {"frequency_cm-1": 572, "symmetry": "Ag", "relative_intensity": null, "raman_active": true, "kinetic_energy": "O 86%", "motion": "bends P₄O₁₃ groups"}, {"frequency_cm-1": 573, "symmetry": "Au", "relative_intensity": 1, "raman_active": false, "kinetic_energy": "O 86%", "motion": "bends P₄O₁₃ groups"}, {"frequency_cm-1": 595, "symmetry": "Au", "relative_intensity": 4, "raman_active": false, "kinetic_energy": "O 89%", "motion": "bends P₄O₁₃ groups"}, {"frequency_cm-1": 596, "symmetry": "Ag", "relative_intensity": null, "raman_active": true, "kinetic_energy": "O 92%", "motion": "bends P₄O₁₃ groups"}, {"frequency_cm-1": 607, "symmetry": "Au", "relative_intensity": 17, "raman_active": false, "kinetic_energy": "O 52%, Si 34%"}, {"frequency_cm-1": 612, "symmetry": "Ag", "relative_intensity": null, "raman_active": true, "kinetic_energy": "O 49%, Si 33%, P 18%"}, {"frequency_cm-1": 633, "symmetry": "Ag", "relative_intensity": null, "raman_active": true, "kinetic_energy": "O 81%, P 18%", "motion": "bends P₄O₁₃ groups"}, {"frequency_cm-1": 633, "symmetry": "Au", "relative_intensity": 2, "raman_active": false, "kinetic_energy": "O 81%, P 18%", "motion": "bends P₄O₁₃ groups"}, {"frequency_cm-1": 672, "symmetry": "Ag", "relative_intensity": null, "raman_active": true, "kinetic_energy": "O 45%, Si 31%, P 24%", "motion": "bends P₄O₁₃ groups"}, {"frequency_cm-1": 674, "symmetry": "Au", "relative_intensity": 16, "raman_active": false, "kinetic_energy": "O 46%, Si 30%, P 24%", "motion": "bends P₄O₁₃ groups"}, {"frequency_cm-1": 678, "symmetry": "Au", "relative_intensity": 30, "raman_active": false, "kinetic_energy": "O 50%, Si 34%, P 16%", "motion": "bends P₄O₁₃ groups"}, {"frequency_cm-1": 692, "symmetry": "Ag", "relative_intensity": null, "raman_active": true, "kinetic_energy": "O 56%, Si 30%", "motion": "bends P₄O₁₃ groups"}, {"frequency_cm-1": 723, "symmetry": "Au", "relative_intensity": 2, "raman_active": false, "kinetic_energy": "O 55%, P 44%", "motion": "stretches P–O symmetrically"}, {"frequency_cm-1": 723, "symmetry": "Ag", "relative_intensity": null, "raman_active": true, "kinetic_energy": "O 56%, P 44%", "motion": "stretches P–O symmetrically"}, {"frequency_cm-1": 767, "symmetry": "Au", "relative_intensity": 21, "raman_active": false, "kinetic_energy": "P 49%, O 42%", "motion": "stretches P–O"}, {"frequency_cm-1": 777, "symmetry": "Ag", "relative_intensity": null, "raman_active": true, "kinetic_energy": "P 59%, O 37%", "motion": "stretches P–O"}, {"frequency_cm-1": 777, "symmetry": "Au", "relative_intensity": 0, "raman_active": false, "kinetic_energy": "P 61%, O 39%", "motion": "stretches P–O"}, {"frequency_cm-1": 781, "symmetry": "Ag", "relative_intensity": null, "raman_active": true, "kinetic_energy": "P 48%, O 43%", "motion": "stretches P–O"}, {"frequency_cm-1": 916, "symmetry": "Au", "relative_intensity": 100, "raman_active": false, "kinetic_energy": "O 83%, P 17%", "motion": "stretches P–O antisymmetrically"}, {"frequency_cm-1": 919, "symmetry": "Ag", "relative_intensity": null, "raman_active": true, "kinetic_energy": "O 82%, P 17%", "motion": "stretches P–O antisymmetrically"}, {"frequency_cm-1": 951, "symmetry": "Ag", "relative_intensity": null, "raman_active": true, "kinetic_energy": "O 78%, P 22%", "motion": "stretches P–O"}, {"frequency_cm-1": 952, "symmetry": "Au", "relative_intensity": 10, "raman_active": false, "kinetic_energy": "O 78%, P 22%", "motion": "stretches P–O"}, {"frequency_cm-1": 1016, "symmetry": "Ag", "relative_intensity": null, "raman_active": true, "kinetic_energy": "O 64%, P 36%", "motion": "stretches P–O antisymmetrically"}, {"frequency_cm-1": 1016, "symmetry": "Au", "relative_intensity": 0, "raman_active": false, "kinetic_energy": "O 64%, P 36%", "motion": "stretches P–O antisymmetrically"}, {"frequency_cm-1": 1038, "symmetry": "Au", "relative_intensity": 21, "raman_active": false, "kinetic_energy": "O 83%, P 16%", "motion": "stretches P–O"}, {"frequency_cm-1": 1040, "symmetry": "Ag", "relative_intensity": null, "raman_active": true, "kinetic_energy": "O 87%", "motion": "stretches P–O"}, {"frequency_cm-1": 1047, "symmetry": "Au", "relative_intensity": 65, "raman_active": false, "kinetic_energy": "O 74%, P 26%", "motion": "stretches P–O"}, {"frequency_cm-1": 1052, "symmetry": "Ag", "relative_intensity": null, "raman_active": true, "kinetic_energy": "O 74%, P 25%", "motion": "stretches P–O"}, {"frequency_cm-1": 1058, "symmetry": "Au", "relative_intensity": 70, "raman_active": false, "kinetic_energy": "O 75%, P 24%", "motion": "stretches P–O"}, {"frequency_cm-1": 1059, "symmetry": "Ag", "relative_intensity": null, "raman_active": true, "kinetic_energy": "O 75%, P 24%", "motion": "stretches P–O"}, {"frequency_cm-1": 1065, "symmetry": "Au", "relative_intensity": 45, "raman_active": false, "kinetic_energy": "O 88%", "motion": "stretches P–O"}, {"frequency_cm-1": 1077, "symmetry": "Ag", "relative_intensity": null, "raman_active": true, "kinetic_energy": "O 75%, P 23%", "motion": "stretches P–O"}, {"frequency_cm-1": 1078, "symmetry": "Au", "relative_intensity": 16, "raman_active": false, "kinetic_energy": "O 81%, P 18%", "motion": "stretches P–O"}, {"frequency_cm-1": 1079, "symmetry": "Ag", "relative_intensity": null, "raman_active": true, "kinetic_energy": "O 88%", "motion": "stretches P–O"}, {"frequency_cm-1": 1151, "symmetry": "Au", "relative_intensity": 0, "raman_active": false, "kinetic_energy": "O 78%, P 22%", "motion": "stretches P–O"}, {"frequency_cm-1": 1151, "symmetry": "Ag", "relative_intensity": null, "raman_active": true, "kinetic_energy": "O 78%, P 22%", "motion": "stretches P–O"}, {"frequency_cm-1": 1242, "symmetry": "Au", "relative_intensity": 80, "raman_active": false, "kinetic_energy": "O 58%, P 42%", "motion": "stretches P–O antisymmetrically"}, {"frequency_cm-1": 1249, "symmetry": "Ag", "relative_intensity": null, "raman_active": true, "kinetic_energy": "O 58%, P 42%", "motion": "stretches P–O antisymmetrically"}, {"frequency_cm-1": 1258, "symmetry": "Ag", "relative_intensity": null, "raman_active": true, "kinetic_energy": "O 58%, P 42%", "motion": "stretches P–O antisymmetrically"}, {"frequency_cm-1": 1261, "symmetry": "Au", "relative_intensity": 0, "raman_active": false, "kinetic_energy": "O 58%, P 42%", "motion": "stretches P–O antisymmetrically"}, {"frequency_cm-1": 1291, "symmetry": "Au", "relative_intensity": 59, "raman_active": false, "kinetic_energy": "O 56%, P 44%", "motion": "stretches P–O antisymmetrically"}, {"frequency_cm-1": 1312, "symmetry": "Ag", "relative_intensity": null, "raman_active": true, "kinetic_energy": "O 57%, P 43%", "motion": "stretches P–O antisymmetrically"}, {"frequency_cm-1": 1314, "symmetry": "Au", "relative_intensity": 5, "raman_active": false, "kinetic_energy": "O 57%, P 43%", "motion": "stretches P–O antisymmetrically"}, {"frequency_cm-1": 1334, "symmetry": "Ag", "relative_intensity": null, "raman_active": true, "kinetic_energy": "O 56%, P 44%", "motion": "stretches P–O"}]}, "structure": {"cell": {"a": 4.865, "b": 7.73, "c": 15.182, "alpha": 84.41, "beta": 83.92, "gamma": 81.97}, "sites": [["Rb", "2i", 0.172, 0.2464, 0.4884], ["Rb", "2i", 0.226, 0.1883, 0.9704], ["Si", "2i", 0.0469, 0.4343, 0.2412], ["P", "2i", 0.1745, 0.9108, 0.6924], ["P", "2i", 0.1826, 0.8131, 0.2118], ["P", "2i", 0.3945, 0.7188, 0.8501], ["P", "2i", 0.4851, 0.5839, 0.3368], ["O", "2i", 0.0141, 0.1016, 0.7081], ["O", "2i", 0.0408, 0.2166, 0.2899], ["O", "2i", 0.0536, 0.653, 0.1933], ["O", "2i", 0.2036, 0.4871, 0.6715], ["O", "2i", 0.2196, 0.5812, 0.8266], ["O", "2i", 0.2303, 0.937, 0.134], ["O", "2i", 0.2965, 0.3582, 0.1555], ["O", "2i", 0.3029, 0.7934, 0.936], ["O", "2i", 0.3138, 0.448, 0.3096], ["O", "2i", 0.3214, 0.922, 0.6027], ["O", "2i", 0.3721, 0.8739, 0.77], ["O", "2i", 0.3846, 0.6497, 0.424], ["O", "2i", 0.4584, 0.7433, 0.2578]], "relaxed_in": "r²SCAN", "starting_structure": "a measured one from the Crystallography Open Database"}, "ground_state": {"method": "r²SCAN", "program": "dft", "energy_above_hull_meV_per_atom": 0, "magnetic_order": "none"}, "notes_on_the_results": {"notes": ["The second strongest line, at 477 cm⁻¹, is 86% as strong as the strongest, so a small error could make them change places.", "The Born charges, as means over directions and each element's atoms, are 1.29 for Rb, 4.05 for Si, 3.40 for P and −1.56 for O. A line's dipole needn't follow from the mean Born charges, since their principal values run from 2.98 to 4.87 for Si and from −3.29 to −0.76 for O."]}, "run_times": {"this_property": ["r²SCAN DFPT Γ-point phonons, permittivity and Born charges with their ground state (40 atoms, 20 k-points, further k-points of its own for the field's response): 3.8 min on 16 vCPUs (Intel Xeon)."]}}